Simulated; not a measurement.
{"formula": "Ta3Ir4Al", "space_group": "P4/mmm", "property": "Bader charges", "method": {"name": "r²SCAN, with Bader's analysis of the density", "program": "our DFT code", "known_error": "In our tests on over 100 crystals, our DFT code's and VASP's mean charges of an element differed by 0.01 e in the median, and by about 0.3 e at most, in perchlorates, where our DFT code's match a calculation with all the electrons."}, "notes": ["Sites are numbered by element in the order of the structure's list, and are given only where an element's atoms differ by 0.05 e or more.", "A Bader charge is not an oxidation state: in a salt it's usually smaller, and in an alloy it also counts how the atoms share the space.", "Our own script averages the atoms' charges, and gives any maximum of the density on a bond between two like atoms of a non-metal or metalloid to those atoms.", "Electrons between the atoms, as in an electride, count as an atom's unless the density has a maximum there.", "The values leave out spin–orbit coupling."], "structure": {"cell": {"a": 2.884, "c": 14.641}, "sites": [["Ta", "1a", 0, 0, 0], ["Ta", "2g", 0, 0, 0.2618], ["Ir", "2h", 0.5, 0.5, 0.1296], ["Ir", "2h", 0.5, 0.5, 0.3915], ["Al", "1b", 0, 0, 0.5]], "relaxed_in": "r²SCAN", "starting_structure": "a calculated one from the Alexandria database"}, "values": {"mean_charges_e": {"Ta": 1.34, "Ir": -1.57, "Al": 2.25}, "charges_of_unlike_sites_e": {"Ir1": -1.31, "Ir2": -1.82}, "mean_basin_volumes_Å3": {"Ta": 12.8, "Ir": 19.8, "Al": 4.2}}, "ground_state": {"method": "r²SCAN", "program": "our DFT code", "energy_above_hull_meV_per_atom": 6, "magnetic_order": "none"}, "run_times": {"this_property": ["Our DFT code, r²SCAN single point with Bader charges (8 atoms, 864 k-points): 22 s on 4 vCPUs (AMD EPYC)."]}}